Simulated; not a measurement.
{"formula": "Sr4OCl6", "space_group": "P6_3mc", "property": "band gap under pressure", "method": {"name": "r²SCAN+rVV10, from cells of slightly less and more volume with the shape and atoms relaxed, at 0 K", "program": "dft", "known_error": "In our tests of r²SCAN on nine mostly stiff crystals without moments, the gap's dE/d ln V was on average 1.0 eV from the measured one and its dE/dP 7 meV per GPa, though a soft crystal's error per GPa can be many times that."}, "notes": ["The remaining notes are on the crystal's structure and ground state.", "The gap of a halide in r²SCAN+rVV10 is typically 25 to 35% too narrow, by our tests."], "structure": {"cell": {"a": 9.436, "c": 7.162}, "sites": [["Sr", "2b", "1/3", "2/3", 0], ["Sr", "6c", 0.1964, 0.8036, 0.4313], ["O", "2b", "1/3", "2/3", 0.3271], ["Cl", "6c", 0.1401, 0.8599, 0.0387], ["Cl", "6c", 0.4672, 0.5328, 0.7196]], "relaxed_in": "r²SCAN+rVV10", "starting_structure": "a measured one from the Crystallography Open Database"}, "values": {"gap_slope_with_pressure_meV_per_GPa": 91.0, "gap_slope_with_log_volume_eV": -3.78, "least_direct_gap_slope_with_log_volume_eV": -3.98, "hydrostatic_bulk_modulus_GPa": 41.5}, "ground_state": {"method": "r²SCAN+rVV10", "program": "dft", "energy_above_hull_meV_per_atom": 0, "band_gap_eV": 5.31, "magnetic_order": "none"}, "notes_on_the_results": {"notes": ["With 2% less and more volume (steps of 0.02 in ln V), and the shape and atoms relaxed, the pressure changes by +0.87 and −0.79 GPa, which is a bulk modulus of 41.5 GPa. Each 1% of volume changes a by 0.29% and c by 0.42%.", "The r²SCAN+rVV10 gap changes by +77 meV when squeezed and by −74 meV when stretched, so dE/d ln V is −3.78 eV and dE/dP is 91.0 meV per GPa.", "The least direct gap changes by +81 meV when squeezed and by −78 meV when stretched, so its dE/d ln V is −3.98 eV and its dE/dP is 95.9 meV per GPa."]}, "run_times": {"this_property": ["r²SCAN+rVV10 relaxation in a fixed cell, 7 runs (22 atoms, 96 k-points): from 11 s (1 step) to 31 s (4 steps) on 16 vCPUs (AMD EPYC), summing to 2.5 min.", "r²SCAN+rVV10 single point with band energies, 3 runs (22 atoms, 36 k-points, bands at 20 k-points): 14 to 17 s each on 16 vCPUs (AMD EPYC), summing to 45 s.", "Together these used 52 vCPU-minutes."]}}